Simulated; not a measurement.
{"formula": "AgMoTeO6", "space_group": "P-31c", "property": "infrared spectrum", "method": {"name": "r²SCAN, from the harmonic vibrations at Γ and the Born charges, with those charges from Berry phases, and with the electronic permittivity in HSE06", "program": "dft", "known_error": "In our tests of r²SCAN on 200 measured infrared and Raman lines of 41 crystals, half of the frequencies were within 1.6% and nine in ten within 7%, soft ones worst, but no intensity was compared with a measurement; none of those tests was on a magnet."}, "notes": ["In our tests HSE06's electronic permittivity was 5% below the measured one in MnO, and 7 to 25% below PBEsol+U's in four oxides.", "By symmetry, the optical modes are 3A1g + 8Eg, seen in Raman spectra alone; 5A2u + 9Eu, seen in infrared spectra alone; and 4A1u + 5A2g, seen in neither.", "Only a few kinds of bond are examined in naming a mode's motion, so it may also stretch others.", "The magnetic order has less symmetry than the atoms, and the modes are averaged over its domains, so any splitting that it causes is left out.", "The lines are at their harmonic, transverse frequencies. Stability away from Γ wasn't calculated. Intensities are areas, averaged over directions and for a mole of the formula as it's written. A relative one has the largest as 100, and is null where symmetry forbids the line. Brackets give the direction of the field that is absorbed. Only the main shares of the kinetic energy are given.", "The values leave out spin–orbit coupling.", "The remaining notes are on the crystal's structure and ground state.", "r²SCAN can choose the wrong magnetic order, or give one to a crystal that really has none."], "caution": "The crystal's structure or ground state is in some doubt; see the notes after the results.", "values": {"infrared_active_lines": 14, "strongest_line_cm-1": 412, "its_intensity_km_per_mol": 2810, "total_intensity_km_per_mol": 6760, "highest_polar_longitudinal_frequency_cm-1": 680, "lines": [{"frequency_cm-1": 28, "symmetry": "Eg", "relative_intensity": null, "raman_active": true, "kinetic_energy": "Te 40%, O 31%, Mo 29%"}, {"frequency_cm-1": 69, "symmetry": "Eu (⊥ c)", "relative_intensity": 0, "raman_active": false, "kinetic_energy": "Ag 99%"}, {"frequency_cm-1": 80, "symmetry": "A2g", "relative_intensity": null, "raman_active": false, "kinetic_energy": "Mo 36%, Te 34%, O 30%"}, {"frequency_cm-1": 80, "symmetry": "A2u (∥ c)", "relative_intensity": 1, "raman_active": false, "kinetic_energy": "Ag 71%, Te 18%"}, {"frequency_cm-1": 82, "symmetry": "Eu (⊥ c)", "relative_intensity": 2, "raman_active": false, "kinetic_energy": "Ag 75%"}, {"frequency_cm-1": 87, "symmetry": "A1u", "relative_intensity": null, "raman_active": false, "kinetic_energy": "Ag 100%"}, {"frequency_cm-1": 105, "symmetry": "A2g", "relative_intensity": null, "raman_active": false, "kinetic_energy": "Te 50%, Mo 46%"}, {"frequency_cm-1": 111, "symmetry": "A2u (∥ c)", "relative_intensity": 0, "raman_active": false, "kinetic_energy": "Mo 58%, Te 34%"}, {"frequency_cm-1": 162, "symmetry": "Eu (⊥ c)", "relative_intensity": 1, "raman_active": false, "kinetic_energy": "O 99%"}, {"frequency_cm-1": 180, "symmetry": "Eg", "relative_intensity": null, "raman_active": true, "kinetic_energy": "O 99%"}, {"frequency_cm-1": 237, "symmetry": "A2u (∥ c)", "relative_intensity": 0, "raman_active": false, "kinetic_energy": "O 95%"}, {"frequency_cm-1": 250, "symmetry": "A1u", "relative_intensity": null, "raman_active": false, "kinetic_energy": "O 100%"}, {"frequency_cm-1": 251, "symmetry": "A2g", "relative_intensity": null, "raman_active": false, "kinetic_energy": "O 97%"}, {"frequency_cm-1": 265, "symmetry": "A1g", "relative_intensity": null, "raman_active": true, "kinetic_energy": "O 100%"}, {"frequency_cm-1": 304, "symmetry": "Eu (⊥ c)", "relative_intensity": 22, "raman_active": false, "kinetic_energy": "Te 44%, O 41%, Mo 15%"}, {"frequency_cm-1": 309, "symmetry": "Eg", "relative_intensity": null, "raman_active": true, "kinetic_energy": "Te 44%, Mo 38%, O 17%"}, {"frequency_cm-1": 317, "symmetry": "Eu (⊥ c)", "relative_intensity": 48, "raman_active": false, "kinetic_energy": "O 52%, Mo 46%"}, {"frequency_cm-1": 317, "symmetry": "Eg", "relative_intensity": null, "raman_active": true, "kinetic_energy": "O 74%, Mo 23%"}, {"frequency_cm-1": 412, "symmetry": "Eu (⊥ c)", "relative_intensity": 100, "raman_active": false, "kinetic_energy": "O 92%", "motion": "stretches Mo–O"}, {"frequency_cm-1": 418, "symmetry": "Eg", "relative_intensity": null, "raman_active": true, "kinetic_energy": "O 94%", "motion": "stretches Mo–O"}, {"frequency_cm-1": 495, "symmetry": "Eg", "relative_intensity": null, "raman_active": true, "kinetic_energy": "O 97%", "motion": "stretches Mo–O"}, {"frequency_cm-1": 505, "symmetry": "Eu (⊥ c)", "relative_intensity": 9, "raman_active": false, "kinetic_energy": "O 96%", "motion": "stretches Mo–O"}, {"frequency_cm-1": 520, "symmetry": "A2g", "relative_intensity": null, "raman_active": false, "kinetic_energy": "O 96%", "motion": "stretches Te–O"}, {"frequency_cm-1": 525, "symmetry": "A2u (∥ c)", "relative_intensity": 0, "raman_active": false, "kinetic_energy": "O 96%", "motion": "stretches Te–O"}, {"frequency_cm-1": 534, "symmetry": "Eg", "relative_intensity": null, "raman_active": true, "kinetic_energy": "O 94%", "motion": "stretches Te–O"}, {"frequency_cm-1": 536, "symmetry": "Eu (⊥ c)", "relative_intensity": 25, "raman_active": false, "kinetic_energy": "O 95%", "motion": "stretches Te–O"}, {"frequency_cm-1": 544, "symmetry": "A1g", "relative_intensity": null, "raman_active": true, "kinetic_energy": "O 100%", "motion": "stretches Te–O"}, {"frequency_cm-1": 546, "symmetry": "A1u", "relative_intensity": null, "raman_active": false, "kinetic_energy": "O 100%", "motion": "stretches Te–O"}, {"frequency_cm-1": 601, "symmetry": "A2u (∥ c)", "relative_intensity": 31, "raman_active": false, "kinetic_energy": "O 72%, Mo 16%", "motion": "stretches Mo–O"}, {"frequency_cm-1": 653, "symmetry": "Eg", "relative_intensity": null, "raman_active": true, "kinetic_energy": "O 93%", "motion": "stretches Te–O"}, {"frequency_cm-1": 657, "symmetry": "Eu (⊥ c)", "relative_intensity": 0, "raman_active": false, "kinetic_energy": "O 94%", "motion": "stretches Te–O"}, {"frequency_cm-1": 663, "symmetry": "A1u", "relative_intensity": null, "raman_active": false, "kinetic_energy": "O 100%", "motion": "stretches Mo–O"}, {"frequency_cm-1": 667, "symmetry": "A1g", "relative_intensity": null, "raman_active": true, "kinetic_energy": "O 100%", "motion": "stretches Mo–O"}, {"frequency_cm-1": 673, "symmetry": "A2g", "relative_intensity": null, "raman_active": false, "kinetic_energy": "O 74%, Mo 16%", "motion": "stretches Mo–O"}]}, "structure": {"cell": {"a": 5.282, "c": 10.011}, "sites": [["Ag", "2b", 0, 0, 0], ["Mo", "2c", "1/3", "2/3", 0.25], ["Te", "2d", "2/3", "1/3", 0.25], ["O", "12i", 0.0016, 0.391, 0.6415]], "relaxed_in": "r²SCAN", "starting_structure": "a calculated one from the Alexandria database"}, "ground_state": {"method": "r²SCAN", "program": "dft", "energy_above_hull_meV_per_atom": 118, "magnetic_order": "antiferromagnetic", "kind_of_order_is_decided_in_this_method": false}, "notes_on_the_results": {"notes": ["The Born charges, as means over directions and each element's atoms, are 1.40 for Ag, 5.14 for Mo, 5.07 for Te and −1.94 for O. A line's dipole needn't follow from the mean Born charges, since their principal values run from 3.88 to 5.77 for Mo, from 2.25 to 6.48 for Te and from −3.22 to −0.87 for O.", "The remaining notes are on the crystal's structure and ground state.", "The magnetic order is undecided, since the states that were compared may fill their orbitals differently.", "In its magnetic order, a distortion shifts atoms by up to 0.02 Å, which is averaged out in the structure that is given.", "Without a U, the gap in r²SCAN of a compound with moments on an open d shell can be several times too narrow."]}, "run_times": {"this_property": ["r²SCAN finite-difference Γ-point phonons with their ground state (36 atoms, 90 k-points, spin-polarised): 47 min on 16 vCPUs (Intel Xeon).", "r²SCAN single point with Berry-phase polarisation, 28 runs (36 atoms, 112 k-points, spin-polarised): 60 s to 3.8 min each on 16 vCPUs, summing to 67 min.", "HSE06 single point (36 atoms, 16 k-points, spin-polarised): 1.8 min on 16 vCPUs (Intel Xeon).", "HSE06 DFPT permittivity and Born charges with their ground state (36 atoms, 16 k-points, further k-points of its own for the field's response, spin-polarised): 23 min on 32 vCPUs (Intel Xeon).", "Together these used 43 vCPU-hours."]}}